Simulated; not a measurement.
{"formula": "Y8Pt3AsTe4", "space_group": "R-3m", "property": "orbital make-up of the electronic states", "method": {"name": "r²SCAN+rVV10, with Löwdin's projections of the states", "program": "our DFT code", "known_error": "In our tests on 61 crystals, our DFT code and VASP agreed within 0.05 eV on a centre and 1 point on a share nine times in ten, but another choice of orbitals often changes a share by 10 to 60% of itself, and typically moves a centre by 0.1 eV, or by 0.3 for an early metal's d and 0.7 for a metal's p."}, "notes": ["Our DFT code projects the states on free atoms' orbitals, made orthogonal by Löwdin's method, and our own script averages over energy, so counts and shares are approximate.", "A shell's centre is the mean energy of the middle 80% of its filled states, over all its element's atoms, and its marks are the means around their 10% and 90% points. Its count includes its share of the bonds, so a formally empty shell has one too.", "Energies are from the Fermi level, and states are counted down to −12 eV, or −17 for Y 4d, As 4s, As 4p, Te 5s and Te 5p. A shell may have gaps between its marks, so its centre is a mean and needn't be a level. Weight in a distant band can pull a mark far out, and the centre too.", "Densities of states are of both spins, and are converged to about 5%, except beside narrow peaks and in dips. Those at the Fermi level are averaged over about 0.1 eV, so beside a steep edge they take in its tail.", "The rest of the states lies in shells that aren't named, such as most elements' outer s, or in no orbital, as between the atoms. Most metals' empty p shells aren't projected on, so their neighbours' counts and shares take in part of that weight.", "The d shell of Y is wide enough to take in part of the neighbours' states, so its weight in the filled states and at the Fermi level can be too high.", "These states are calculated without spin–orbit coupling, which would split Pt 5d and Te 5p."], "caution": "The crystal's structure or ground state is in some doubt; see the notes after the results.", "structure": {"cell": {"a": 8.308, "c": 21.547}, "sites": [["Y", "6c", 0, 0, 0.2368], ["Y", "18h", 0.1636, 0.8364, 0.0945], ["Pt", "9d", 0.5, 0, 0.5], ["As", "3b", 0, 0, 0.5], ["Te", "3a", 0, 0, 0], ["Te", "9e", 0.5, 0, 0]], "relaxed_in": "r²SCAN+rVV10", "starting_structure": "a calculated one from the Alexandria database"}, "values": {"filled_shells": {"Y 4d": {"electrons_per_atom": 2.0, "centre_eV": -2.92, "lower_mark_eV": null, "upper_mark_eV": -0.2}, "Pt 5d": {"electrons_per_atom": 9.0, "centre_eV": -3.72, "lower_mark_eV": -4.3, "upper_mark_eV": -3.0}, "As 4s": {"electrons_per_atom": 1.5, "centre_eV": -11.09, "lower_mark_eV": -11.1, "upper_mark_eV": -10.6}, "As 4p": {"electrons_per_atom": 4.0, "centre_eV": -2.92, "lower_mark_eV": -4.4, "upper_mark_eV": -2.2}, "Te 5s": {"electrons_per_atom": 1.7, "centre_eV": -12.04, "lower_mark_eV": -12.4, "upper_mark_eV": -11.1}, "Te 5p": {"electrons_per_atom": 4.6, "centre_eV": -3.62, "lower_mark_eV": -5.0, "upper_mark_eV": -2.3}}, "states_at_the_fermi_level_per_eV_per_atom": 0.74, "mean_states_per_eV_per_atom_in_ranges_from_the_fermi_level": {"−1.5 to 0 eV": 0.29, "−0.3 to 0 eV": 0.6, "0 to 0.3 eV": 0.69, "0 to 1.5 eV": 0.56}, "shares_at_the_fermi_level_percent": {"Y 4d": 71, "Te 5p": 4, "Pt 5d": 3, "As 4p": 1, "the rest": 20}, "states_at_the_fermi_level_per_eV_per_atom_of_its_element": {"Y 4d": 1.06, "Pt 5d": 0.12, "As 4s": 0.005, "As 4p": 0.15, "Te 5s": 0.013, "Te 5p": 0.13}}, "ground_state": {"method": "r²SCAN+rVV10", "program": "our DFT code", "energy_above_hull_meV_per_atom": 78, "magnetic_order": "none"}, "notes_on_the_results": {"notes": ["Part of Y 4d lies far down, among the s bands, which pull its lower mark down to −6.7 eV, so that isn't given as a value.", "Within 1.5 eV of the Fermi level the density of states, per eV and atom and averaged over about 0.1 eV, is highest (0.80) at +0.35 eV. It stays above half of that from −0.68 to +0.78 eV. Within 1.5 eV of the Fermi level it is lowest (0.010) at the lower end of that range.", "The remaining notes are on the crystal's structure and ground state.", "Spin–orbit coupling takes the ground state's density of states at the Fermi level from 0.74 to 0.59 per eV per atom. So large a change may come from a sharp peak, and is then unreliable."]}, "run_times": {"this_property": ["Our DFT code, r²SCAN+rVV10 single point with density of states (16 atoms, 5×5×5 k-mesh, 10×10×10 k-mesh for the density of states): 34 s on 16 vCPUs (AMD EPYC)."]}}